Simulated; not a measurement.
{"formula": "C17H16N2", "space_group": "P-1", "property": "doping limits", "method": {"name": "r²SCAN+rVV10 supercells of the charged native defects, at one k-point, corrected for their size, and set against HSE06's band edges", "program": "VASP 6.6.1, with our DFT code for the band edges and the permittivity, and pydefect 0.10.1 for the correction", "known_error": "Where two crystals' limits differed by 0.75 eV or more, the one with the lower value had reached the higher measured carrier density in 26 of 26 p-type pairs, mostly against three oxides, and 36 of 47 n-type ones, and in wide gaps the limits can be too hopeful by 0.7 eV or more."}, "notes": ["A limit is the Fermi level at which the first of these native defects costs nothing, and says nothing of whether a dopant dissolves or is shallow.", "The remaining notes are on the crystal's structure and ground state.", "In a crystal of molecules, the gap in r²SCAN+rVV10 was typically 35 to 45% narrower than by G₀W₀ in our tests."], "caution": "Some of these results are doubtful; see the notes after them.", "structure": {"cell": {"a": 7.842, "b": 8.358, "c": 9.931, "alpha": 82.32, "beta": 89.11, "gamma": 79.53}, "sites": [["C", "2i", 0.0334, 0.3086, 0.4294], ["C", "2i", 0.0175, 0.754, 0.6836], ["C", "2i", 0.0449, 0.7225, 0.4459], ["C", "2i", 0.1475, 0.848, 0.6713], ["C", "2i", 0.1803, 0.2139, 0.9666], ["C", "2i", 0.1766, 0.8158, 0.4332], ["C", "2i", 0.1972, 0.3761, 0.9703], ["C", "2i", 0.2272, 0.8778, 0.5472], ["C", "2i", 0.2529, 0.9122, 0.0635], ["C", "2i", 0.2574, 0.8536, 0.3002], ["C", "2i", 0.2729, 0.0882, 0.0575], ["C", "2i", 0.3091, 0.4137, 0.0644], ["C", "2i", 0.3867, 0.1259, 0.152], ["C", "2i", 0.4061, 0.289, 0.1527], ["C", "2i", 0.4272, 0.2543, 0.6216], ["C", "2i", 0.4419, 0.8776, 0.3005], ["C", "2i", 0.4367, 0.4236, 0.6601], ["H", "2i", 0.0059, 0.6752, 0.357], ["H", "2i", 0.0454, 0.269, 0.2197], ["H", "2i", 0.0929, 0.1842, 0.8936], ["H", "2i", 0.1351, 0.3816, 0.42], ["H", "2i", 0.1238, 0.4732, 0.8994], ["H", "2i", 0.1869, 0.9009, 0.7569], ["H", "2i", 0.1715, 0.8971, 0.9796], ["H", "2i", 0.3268, 0.9532, 0.5389], ["H", "2i", 0.3223, 0.5402, 0.0673], ["H", "2i", 0.2998, 0.2226, 0.6435], ["H", "2i", 0.3355, 0.5173, 0.6078], ["H", "2i", 0.3805, 0.8334, 0.0564], ["H", "2i", 0.4188, 0.4244, 0.7693], ["H", "2i", 0.4379, 0.542, 0.3667], ["H", "2i", 0.4488, 0.2552, 0.5122], ["H", "2i", 0.4976, 0.3145, 0.2241], ["N", "2i", 0.1676, 0.8679, 0.1912], ["N", "2i", 0.4936, 0.0045, 0.2375]], "relaxed_in": "r²SCAN+rVV10", "starting_structure": "a measured one from the Crystallography Open Database"}, "values": {"host_band_gap_eV": 3.58, "p_type_limit_above_valence_band_eV": 1.18, "n_type_limit_below_conduction_band_eV": 0.43, "growth_for_these_limits": "the only one that competing phases leave"}, "ground_state": {"method": "r²SCAN+rVV10", "program": "our DFT code", "energy_above_hull_meV_per_atom": 181, "magnetic_order": "none"}, "notes_on_the_results": {"notes": ["The limits are from vacancies of C, H and N; interstitial C, H and N; the antisites C on H, C on N, H on C, H on N, N on C and N on H. Of the sites of C and H, only three each were calculated. Net charges are in brackets, with any spin. The elements' usual charges are no guide here, so each is taken with its electrons paired at growing charges of both signs, up to one that is too great for it, and beyond 4 only as far as its ions' full charges lead. Unpaired electrons are tried where one of those states has a level for them. A listed state needn't be the defect's stable one anywhere in the gap, and at a high charge may include carriers that the host traps beside it. A defect that rebuilds its bonds in a way that wasn't calculated may cost less, which would make a limit too hopeful. The supercell has 140 atoms, and its images lie 10.4 Å apart. There, at one mean-value k-point, away from Γ, VASP relaxed 275 defect structures with PBEsol, and then, with r²SCAN+rVV10, each defect's best at each charge that it held. A relaxation stops, often at its first step in the second functional, once it is predicted to gain under 4 meV more in the first or 8 meV in the second, and that gain is counted. One that runs out of steps may have up to 50 meV left. The size correction (after Kumagai and Oba) uses a static permittivity of 2.7 to 3.6 by axis.", "Aligned by the mean electrostatic potential, HSE06's valence-band top lies 0.50 eV below r²SCAN+rVV10's, and its conduction-band bottom 0.46 eV above r²SCAN+rVV10's, whose gap is 2.62 eV with the supercell's settings. The chemical potentials are bounded by the crystal's competing phases, calculated in our DFT code with r²SCAN+rVV10 at 0 K, and by H₂ and N₂ at 1000 K and 1 bar, with free energies from CODATA and the NIST-JANAF tables. Any lower form of its own formula is ignored. These energies put the crystal 181 meV per atom above its competing phases of other formulas, so it is taken as level with them, which narrows the chemical potentials' range or fixes them. No growth is in equilibrium with so unstable a crystal. Its own atoms' chemical potentials are on average 0.18 eV higher than those that are used, and one element's may be many times that, which could shift a limit either way.", "p-type limit: 1.18 eV, counted from the valence-band top into the gap. With the Fermi level there, interstitial H (+) costs nothing. This is with chemical potentials, counted from the elements at 0 K, of 0.00 eV for C, −0.32 eV for H and −0.49 eV for N, in equilibrium with elemental C, solid CH₄ from the Materials Project and solid NH₃ from the Materials Project. By these energies the crystal can't form from H₂ and N₂ at 1000 K and 1 bar (−0.71 eV for H and −1.03 eV for N).", "In that growth, with the Fermi level at the valence-band top, the formation energies, in the order in which the donors would pin it, are −1.18 eV for interstitial H (+), −0.89 eV for N on C (+), −0.28 eV for the N vacancy (+), 0.87 eV for H on C (+), 0.96 eV for H on N (+, spin 1/2), 2.19 eV for H on N (2+), 1.31 eV for C on N (+), 4.40 eV for interstitial C (2+), 5.16 eV for the C vacancy (2+), 2.77 eV for interstitial N (+), 3.61 eV for interstitial C (+, spin 1/2) and 4.62 eV for C on H (+). Where a defect costs more at a greater charge, by these energies it never takes that charge with the Fermi level in the gap. For the H vacancy (+), a lower form of interstitial C (2+), a lower form of C on H (+), a lower form of H on N (2+) and N on H (2+) there is only a rough estimate from PBEsol, by which each would pin the Fermi level later. Interstitial H (+) has 1 N at 1.03 Å.", "n-type limit: 0.43 eV, counted from the conduction-band bottom into the gap. With the Fermi level there, the N vacancy (−) costs nothing. This is in the same growth.", "In that growth, with the Fermi level at the conduction-band bottom, the formation energies, in the order in which the acceptors would pin it, are −0.43 eV for the N vacancy (−), 0.67 eV for H on N (−, spin 1/2), 0.76 eV for interstitial H (−), 1.02 eV for H on C (−), 1.15 eV for C on N (−), 2.35 eV for N on H (2−), 2.51 eV for H on N (2−), 2.57 eV for interstitial C (2−), 1.40 eV for interstitial C (−, spin 1/2), 1.56 eV for interstitial N (−), 3.48 eV for the C vacancy (2−), 1.87 eV for the H vacancy (−), 2.03 eV for N on C (−), 2.79 eV for the C vacancy (−, spin 1/2) and 4.86 eV for C on H (−). Where a defect costs more at a greater charge, by these energies it never takes that charge with the Fermi level in the gap. For a lower form of the C vacancy (2−), a lower form of C on H (−), C on H (3−) and N on H (−) there is only a rough estimate from PBEsol, by which each would pin the Fermi level later. Around the N vacancy (−), one H atom nearby moves 1.8 Å, into the empty site, and then has 1 C at 1.10 Å, while one other H atom moves 1.0 Å towards the site, and two C have formed a bond of 1.51 Å.", "HSE06 often falls short in a gap this wide. DD-RSH-CAM, a hybrid whose exact exchange follows the crystal's screening in r²SCAN, puts the band edges 5.3 eV apart, by our DFT code and without spin–orbit coupling. With its edges in place of HSE06's, the same defects would give a p-type limit of 2.08 eV and an n-type limit of 1.29 eV. In our tests on four oxides and nitrides, published n-type limits lay within about 0.2 eV of DD-RSH-CAM's, and three p-type ones between the two hybrids'.", "The C vacancy (4+), the C vacancy (+), the C vacancy (3+), the H vacancy (3+), the H vacancy (2+), the N vacancy (3+), the N vacancy (2+), interstitial C (4+), interstitial C (3+), interstitial H (3+), interstitial H (2+), interstitial N (3+), interstitial N (2+), C on H (3+), C on H (2+), C on N (3+), C on N (2+), H on C (3+), H on C (2+), H on N (4+), H on N (3+), N on C (3+), N on C (2+), N on H (4+) and N on H (3+) are left out, since each doesn't hold that charge here, and takes electrons from the valence band or from distant atoms. The C vacancy (4−), the C vacancy (3−), the H vacancy (3−), the H vacancy (2−), the N vacancy (3−), the N vacancy (2−), interstitial C (4−), interstitial C (3−), interstitial H (3−), interstitial H (2−), interstitial N (3−), interstitial N (2−), C on H (5−), C on H (4−), C on N (3−), C on N (2−), H on C (3−), H on C (2−), H on N (4−), H on N (3−), N on C (3−), N on C (2−), N on H (4−) and N on H (3−) are left out, since each doesn't hold that charge here, and gives electrons to the conduction band or to distant atoms. Whether a defect holds a charge was tested only in PBEsol or r²SCAN, so a state that is left out might be held with the Fermi level between r²SCAN's band edge and HSE06's. The n-type limit lies beyond r²SCAN's own band edge, so such a state could pin the Fermi level sooner. A hole or an electron in a wide orbital that is made of a band's own states is taken to move with that band's edge from r²SCAN to HSE06. The formation energies above include that change, which is 1.00 eV for the C vacancy (2+), 0.93 eV for H on N (2−) and 0.93 eV for N on C (−).", "The remaining notes are on the crystal's structure and ground state.", "Its volume ends 7% smaller than in the measured structure from which it began. The calculation leaves out thermal and zero-point expansion."]}, "run_times": {"this_property": ["Our DFT code, r²SCAN single point, 2 runs (70 atoms): 6 s (18 k-points) and 14 s (64 k-points) on 16 vCPUs (AMD EPYC).", "Our DFT code, r²SCAN single point with band energies, 3 runs (70 atoms): from 12 s (18 k-points, bands at 44 k-points) to 29 s (40 k-points, bands at 4 k-points) on 16 vCPUs, summing to 58 s.", "Our DFT code, HSE06 single point with band energies (70 atoms, 18 k-points, bands at 2 k-points): 5.7 min on 32 vCPUs (Intel Xeon).", "Our DFT code, r²SCAN DFPT Γ-point phonons, permittivity and Born charges with their ground state (70 atoms, 32 k-points, further k-points of its own for the field's response): 5.3 min on 16 vCPUs (Intel Xeon).", "pydefect, finite-size charge corrections, 302 runs: 2 to 4 s each on 4 vCPUs, summing to 12 min.", "Our DFT code, r²SCAN DFPT permittivity and Born charges with their ground state (70 atoms, 32 k-points, further k-points of its own for the field's response): 64 s on 16 vCPUs (Intel Xeon).", "Our DFT code, RPA@r²SCAN dielectric matrix at one q-point with its ground state (70 atoms, 1 k-point, 2,646 empty bands, 100 eV screening cutoff): 2.0 min on 16 vCPUs (Intel Xeon).", "Our DFT code, DD-RSH-CAM single point (70 atoms, 18 k-points): 5.1 min on 32 vCPUs (Intel Xeon).", "Our DFT code, DD-RSH-CAM's screened stand-in single point with band energies (70 atoms, 18 k-points, bands at 2 k-points): 7.0 min on 32 vCPUs (Intel Xeon).", "Its runs, timed or not, include those on the perfect crystal, and any on an element, but not those behind its hull of competing phases."]}}